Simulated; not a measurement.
{"formula": "C20H18Cr", "space_group": "P2_1/c", "property": "relaxed structure and formation energy", "method": {"name": "r²SCAN+rVV10", "program": "dft", "known_error": "On molecular and organic crystals with hydrogen in our tests, none with a Hubbard U, it put 14 formation energies 0.1 eV per atom below their measured enthalpies, and made volumes 5% too small, on average. Its competing phases and elements may have used any of our builds. Put on one zero, their energies agreed within 0.13 meV per atom in nine of ten, but about one magnetic run in fifty ended in another state."}, "notes": ["DFT took every step of the relaxation. No distortion of lower symmetry was looked for, except any that an order of spins or orbitals brings, so the crystal may be unstable against one.", "The hull is built from a list of measured and predicted phases of these elements, in the same method. Most of those were relaxed by a learned potential and then loosely by DFT, which in a few left the potential's cell as it was.", "In our tests the cohesive energies of 22 transition metals missed by 0.4 eV per atom on average, and a compound carries its elements' errors in proportion.", "The formation energy leaves out zero-point energy, which matters with so much hydrogen.", "The cohesive energy is relative to free atoms, and not to free molecules.", "An organic compound can lie far above the hull and still keep, since its bonds change only over high barriers.", "The groups are judged by their atoms' distances, and leave out bonds to metals.", "A label such as C1 counts that element's sites, in the structure's order.", "Our list of phases has no other structure of this formula, so none was compared.", "Without a U, the gap in r²SCAN+rVV10 of a compound with moments on an open d shell can be several times too narrow.", "r²SCAN+rVV10 can choose the wrong magnetic order, or give one to a crystal that really has none."], "values": {"formation_energy_eV_per_atom": 0.007, "energy_above_hull_meV_per_atom": 157, "cohesive_energy_eV_per_atom": 5.12, "band_gap_eV": 1.15, "gap_is_direct": true, "least_direct_gap_eV": 1.15, "density_g_per_cm3": 1.38, "volume_Å3_per_atom": 9.58, "magnetic_order": "antiferromagnetic", "kind_of_order_is_decided_in_this_method": true, "net_moment_μB_per_formula_unit": 0.0, "covalent_groups_of_non_metals_per_formula_unit": {"C10H9": 2}, "dimensions_of_bonding": 0, "is_polar": false, "nearest_neighbours_Å": {"C–H": 1.08, "C–C": 1.39, "Cr–C": 2.22}, "neighbours": {"Cr": "10 C at 2.22 to 2.38 Å", "C1 and C4": "1 H at 1.08 Å, 2 C at 1.42 to 1.44 Å (C–C–C 108 to 109°) and 1 Cr at 2.22 to 2.23 Å", "C2, C3 and C6": "3 C at 1.40 to 1.49 Å and 1 Cr at 2.22 to 2.38 Å", "C5, C7, C8 and C10": "1 H at 1.08 Å and 2 C at 1.39 to 1.41 Å (C–C–C 119 to 121°)", "C9": "3 H (2 at 1.09 and 1 at 1.10 Å) and 1 C at 1.49 Å", "H1, H2, H3, H4, H5, H6, H7, H8 and H9": "1 C at 1.08 to 1.10 Å"}, "lowest_mixture_of_other_formulas": [{"formula": "CH4", "space_group": "I-43m", "share_of_atoms": 0.577, "formation_energy_eV_per_atom": -0.258, "structure_is_from": "the Materials Project"}, {"formula": "C", "share_of_atoms": 0.38}, {"formula": "Cr3C2", "space_group": "Pnma", "share_of_atoms": 0.043, "formation_energy_eV_per_atom": -0.038, "structure_is_from": "the Materials Project"}], "energy_above_that_mixture_meV_per_atom": 157}, "structure": {"cell": {"a": 8.591, "b": 7.642, "c": 11.533, "beta": 99.44}, "sites": [["Cr", "2a", 0, 0, 0], ["C", "4e", 0.0438, 0.2139, 0.4907], ["C", "4e", 0.0527, 0.6445, 0.6844], ["C", "4e", 0.095, 0.7371, 0.097], ["C", "4e", 0.1112, 0.0989, 0.8506], ["C", "4e", 0.1683, 0.5886, 0.7776], ["C", "4e", 0.1714, 0.1956, 0.9534], ["C", "4e", 0.2508, 0.675, 0.1073], ["C", "4e", 0.3202, 0.6537, 0.7859], ["C", "4e", 0.3371, 0.1944, 0.0174], ["C", "4e", 0.3612, 0.7287, 0.2022], ["H", "4e", 0.0534, 0.1329, 0.5683], ["H", "4e", 0.1386, 0.4954, 0.8413], ["H", "4e", 0.179, 0.0128, 0.8033], ["H", "4e", 0.2833, 0.5865, 0.0418], ["H", "4e", 0.3421, 0.2453, 0.1063], ["H", "4e", 0.3872, 0.0627, 0.0237], ["H", "4e", 0.4096, 0.6135, 0.8585], ["H", "4e", 0.4133, 0.2246, 0.472], ["H", "4e", 0.4809, 0.6787, 0.2126]], "relaxed_in": "r²SCAN+rVV10", "before_relaxation": {"source": "a measured one from the Crystallography Open Database", "space_group": "P2_1/c", "cell": {"a": 8.703, "b": 7.814, "c": 11.732, "beta": 99.36}, "sites": [["Cr", "2a", 0, 0, 0], ["C", "4e", 0.0443, 0.2184, 0.4874], ["C", "4e", 0.0523, 0.641, 0.6833], ["C", "4e", 0.093, 0.7423, 0.0981], ["C", "4e", 0.1091, 0.0976, 0.8509], ["C", "4e", 0.1678, 0.5854, 0.774], ["C", "4e", 0.1695, 0.1929, 0.9499], ["C", "4e", 0.2478, 0.6825, 0.1078], ["C", "4e", 0.3158, 0.65, 0.7826], ["C", "4e", 0.3349, 0.1928, 0.0106], ["C", "4e", 0.3551, 0.7347, 0.1992], ["H", "4e", 0.0544, 0.1355, 0.5532], ["H", "4e", 0.1435, 0.504, 0.8285], ["H", "4e", 0.1723, 0.0274, 0.8043], ["H", "4e", 0.2768, 0.6069, 0.0515], ["H", "4e", 0.3374, 0.2165, 0.0929], ["H", "4e", 0.3818, 0.0806, 0.0015], ["H", "4e", 0.393, 0.6166, 0.8455], ["H", "4e", 0.3938, 0.2188, 0.477], ["H", "4e", 0.4586, 0.6925, 0.2069]]}}, "measured": ["Measured at 173 K: a = 8.703 Å, b = 7.814 Å, c = 11.732 Å and β = 99.36° (Meredith et al., Organometallics, 2006; COD 4074300). The relaxed volume is 5.1% smaller. In the measured cell, the relaxed fractional coordinates put every atom but H within 0.08 Å of its measured place, and every H within 0.30 Å. A measured place of H is often rough, above all where it was found with X-rays, which hardly see H and put it too near the atom that it is bonded to."], "notes_on_the_results": {"notes": ["The lowest orders that were compared lie within 1 meV per magnetic atom of each other, so in this method the crystal would order only below about 10 K, if at all, unless other pairs of spins couple more strongly.", "Its volume ends 5% smaller than in the measured structure from which it began. The calculation leaves out thermal and zero-point expansion.", "The strongest bonds, judged by their lengths, form separate CrC₂₀H₁₈ groups, and the shortest contact between those is H–H at 2.31 Å. Between atoms other than H it is C–C at 3.37 Å.", "Started from a learned potential's guess instead, DFT ends with 36 of the 78 atoms over 0.15 Å from the places that are given, by up to 0.25 Å for H, in a cell that is strained by up to 3%, and with other spins. That is 160 meV higher for all 78 atoms together.", "The formation energy is relative to antiferromagnetic bcc Cr, graphite and H₂ molecules.", "The band gap is direct, at the zone-boundary point k = (0, 0, 0.5). The valence bands are as high at the zone-boundary point k = (0.5, 0, −0.5), to within 0.01 eV. Here k is in the reciprocal axes of the conventional cell."]}, "run_times": {"relaxation_and_ground_state": ["The learned potential PET-OMat, first guess at the structure, which DFT may not use (78 atoms): 31 s on 4 vCPUs (AMD EPYC).", "r²SCAN+rVV10 single point, 22 runs: from 10 s (78 atoms, 18 k-points, light settings) to 54 s (156 atoms, 12 k-points, spin-polarised, light settings) on 16 vCPUs, summing to 10 min.", "r²SCAN+rVV10 relaxation, 8 runs (78 atoms, spin-polarised): from 33 s (60 k-points, 2 steps) to 2.9 min (24 k-points, 13 steps) on 16 vCPUs, summing to 13 min.", "r²SCAN+rVV10 single point with band energies, 2 runs (78 atoms, 60 k-points, spin-polarised): 2.0 min (bands at 47 k-points) and 2.3 min (bands at 83 k-points) on 16 vCPUs (Intel Xeon).", "Together these used 7.3 vCPU-hours."]}}